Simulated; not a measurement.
{"series": "Ions by the loss of NHtBu from M(NHtBu)(OMe)3, in the gas", "what_changes": "the central atom, M", "about": "These values are gathered from the members' own records, and the series may have further members that aren't given here. A pair of members is compared in the methods that have both. The methods disagree on it if two put it in opposite orders, each by more than any stated margin, and it's otherwise too close to tell if one is within that margin. Signs are counted likewise. A percentage is null where the mean size is within the margin. Agreement between methods doesn't show that they're right.", "quantities": [{"quantity": "the threshold at 0 K of dissociative attachment, with the electron on what is lost, in eV", "methods_and_checks": ["A threshold is the least energy that an electron has to bring for the parts at rest, with no barrier or resonance calculated, and a negative one means that the step gives out energy. Single points in PySCF, in a triple-zeta basis with diffuse functions (quadruple zeta for CCSD(T)), on ωB97X-D3(BJ) structures, with a shared spin–orbit shift and, unless the value is vertical, zero-point energy. A member may never have been made. Each ion has the lowest form that any start reached. Other isomers weren't searched for, and may lie lower. Thresholds of attachment aren't checked against measurements."], "members": [{"member": "e⁻ + Ti(NHtBu)(OMe)3 → Ti(OMe)3 + NHtBu⁻", "ωB97M-V": 2.41, "PBE0-D3(BJ)": 2.56, "r²SCAN-D4": 2.69, "B2GP-PLYP-D3(BJ)": 2.7}, {"member": "e⁻ + Zr(NHtBu)(OMe)3 → Zr(OMe)3 + NHtBu⁻", "ωB97M-V": 3.28, "PBE0-D3(BJ)": 3.26, "r²SCAN-D4": 3.14, "B2GP-PLYP-D3(BJ)": 3.35}, {"member": "e⁻ + Hf(NHtBu)(OMe)3 → Hf(OMe)3 + NHtBu⁻", "ωB97M-V": 3.62, "PBE0-D3(BJ)": 3.55, "r²SCAN-D4": 3.43, "B2GP-PLYP-D3(BJ)": 3.65}], "agreement": {"margin": 0.05, "all methods": {"on_each_member's_sign": {"agree": 3, "disagree": 0}, "on_each_pair's_order": {"agree": 3, "disagree": 0}}, "PBE0-D3(BJ) against ωB97M-V": {"on_each_member's_sign": {"agree": 3, "disagree": 0}, "on_each_pair's_order": {"agree": 3, "disagree": 0}, "mean_difference": 0.02, "mean_absolute_difference_as_percent_of_the_mean_size": 2.6, "mean_absolute_difference_in_changes_between_members_as_percent_of_their_mean_size": 18.2}, "r²SCAN-D4 against ωB97M-V": {"on_each_member's_sign": {"agree": 3, "disagree": 0}, "on_each_pair's_order": {"agree": 3, "disagree": 0}, "mean_difference": -0.0167, "mean_absolute_difference_as_percent_of_the_mean_size": 6.6, "mean_absolute_difference_in_changes_between_members_as_percent_of_their_mean_size": 38.8}, "B2GP-PLYP-D3(BJ) against ωB97M-V": {"on_each_member's_sign": {"agree": 3, "disagree": 0}, "on_each_pair's_order": {"agree": 3, "disagree": 0}, "mean_difference": 0.13, "mean_absolute_difference_as_percent_of_the_mean_size": 4.2, "mean_absolute_difference_in_changes_between_members_as_percent_of_their_mean_size": 21.5}}}, {"quantity": "the threshold at 0 K of dissociative ionisation, in eV", "methods_and_checks": ["A threshold is the least energy that an electron has to bring for the parts at rest, with no barrier or resonance calculated, and a negative one means that the step gives out energy. Single points in PySCF, in a triple-zeta basis with diffuse functions (quadruple zeta for CCSD(T)), on ωB97X-D3(BJ) structures, with a shared spin–orbit shift and, unless the value is vertical, zero-point energy. A member may never have been made. Each ion has the lowest form that any start reached. Other isomers weren't searched for, and may lie lower. The check that follows covers only the members that are marked as within it. On 16 measured thresholds of dissociative ionisation (of halomethanes, three hydrides and three carbonyls), ωB97M-V is off by a mean of 0.25 eV (2.1%), which passes the limit of 3% that was set beforehand, as do its trends."], "members": [{"member": "e⁻ + Ti(NHtBu)(OMe)3 → Ti(OMe)3⁺ + NHtBu + 2 e⁻", "ωB97M-V": 9.92, "PBE0-D3(BJ)": 9.8, "r²SCAN-D4": 9.72, "B2GP-PLYP-D3(BJ)": 9.85}, {"member": "e⁻ + Zr(NHtBu)(OMe)3 → Zr(OMe)3⁺ + NHtBu + 2 e⁻", "ωB97M-V": 9.89, "PBE0-D3(BJ)": 9.74, "r²SCAN-D4": 9.63, "B2GP-PLYP-D3(BJ)": 9.89}, {"member": "e⁻ + Hf(NHtBu)(OMe)3 → Hf(OMe)3⁺ + NHtBu + 2 e⁻", "ωB97M-V": 10.29, "PBE0-D3(BJ)": 10.12, "r²SCAN-D4": 10.06, "B2GP-PLYP-D3(BJ)": 10.28}], "agreement": {"margin": 0.05, "all methods": {"on_each_member's_sign": {"agree": 3, "disagree": 0}, "on_each_pair's_order": {"agree": 2, "disagree": 0, "too_close_to_tell": 1}}, "PBE0-D3(BJ) against ωB97M-V": {"on_each_member's_sign": {"agree": 3, "disagree": 0}, "on_each_pair's_order": {"agree": 2, "disagree": 0, "too_close_to_tell": 1}, "mean_difference": -0.147, "mean_absolute_difference_as_percent_of_the_mean_size": 1.5, "mean_absolute_difference_in_changes_between_members_as_percent_of_their_mean_size": 12.5}, "r²SCAN-D4 against ωB97M-V": {"on_each_member's_sign": {"agree": 3, "disagree": 0}, "on_each_pair's_order": {"agree": 2, "disagree": 0, "too_close_to_tell": 1}, "mean_difference": -0.23, "mean_absolute_difference_as_percent_of_the_mean_size": 2.3, "mean_absolute_difference_in_changes_between_members_as_percent_of_their_mean_size": 15.0}, "B2GP-PLYP-D3(BJ) against ωB97M-V": {"on_each_member's_sign": {"agree": 3, "disagree": 0}, "on_each_pair's_order": {"agree": 2, "disagree": 0, "too_close_to_tell": 1}, "mean_difference": -0.0267, "mean_absolute_difference_as_percent_of_the_mean_size": 0.3, "mean_absolute_difference_in_changes_between_members_as_percent_of_their_mean_size": 17.5}}}, {"quantity": "the threshold at 0 K of dissociative attachment, with the electron on what remains, in eV", "methods_and_checks": ["A threshold is the least energy that an electron has to bring for the parts at rest, with no barrier or resonance calculated, and a negative one means that the step gives out energy. Single points in PySCF, in a triple-zeta basis with diffuse functions (quadruple zeta for CCSD(T)), on ωB97X-D3(BJ) structures, with a shared spin–orbit shift and, unless the value is vertical, zero-point energy. A member may never have been made. Each ion has the lowest form that any start reached. Other isomers weren't searched for, and may lie lower. Thresholds of attachment aren't checked against measurements."], "members": [{"member": "e⁻ + Ti(NHtBu)(OMe)3 → Ti(OMe)3⁻ + NHtBu", "ωB97M-V": 3.09, "PBE0-D3(BJ)": 3.26, "r²SCAN-D4": 3.37, "B2GP-PLYP-D3(BJ)": 3.46}, {"member": "e⁻ + Zr(NHtBu)(OMe)3 → Zr(OMe)3⁻ + NHtBu", "ωB97M-V": 3.76, "PBE0-D3(BJ)": 3.66, "r²SCAN-D4": 3.6, "B2GP-PLYP-D3(BJ)": 3.78}, {"member": "e⁻ + Hf(NHtBu)(OMe)3 → Hf(OMe)3⁻ + NHtBu", "ωB97M-V": 4.02, "PBE0-D3(BJ)": 3.87, "r²SCAN-D4": 3.84, "B2GP-PLYP-D3(BJ)": 4.01}], "agreement": {"margin": 0.05, "all methods": {"on_each_member's_sign": {"agree": 3, "disagree": 0}, "on_each_pair's_order": {"agree": 3, "disagree": 0}}, "PBE0-D3(BJ) against ωB97M-V": {"on_each_member's_sign": {"agree": 3, "disagree": 0}, "on_each_pair's_order": {"agree": 3, "disagree": 0}, "mean_difference": -0.0267, "mean_absolute_difference_as_percent_of_the_mean_size": 3.9, "mean_absolute_difference_in_changes_between_members_as_percent_of_their_mean_size": 34.4}, "r²SCAN-D4 against ωB97M-V": {"on_each_member's_sign": {"agree": 3, "disagree": 0}, "on_each_pair's_order": {"agree": 3, "disagree": 0}, "mean_difference": -0.02, "mean_absolute_difference_as_percent_of_the_mean_size": 5.7, "mean_absolute_difference_in_changes_between_members_as_percent_of_their_mean_size": 49.5}, "B2GP-PLYP-D3(BJ) against ωB97M-V": {"on_each_member's_sign": {"agree": 3, "disagree": 0}, "on_each_pair's_order": {"agree": 3, "disagree": 0}, "mean_difference": 0.127, "mean_absolute_difference_as_percent_of_the_mean_size": 3.7, "mean_absolute_difference_in_changes_between_members_as_percent_of_their_mean_size": 40.9}}}]}